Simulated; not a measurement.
{"formula": "As4S3", "space_group": "Pnma", "property": "relaxed structure and ground state", "method": {"name": "B3LYP", "program": "dft", "in_general": "The crystal is relaxed with density functional theory in a plane-wave PAW code, using B3LYP, a hybrid functional that was fitted to molecules, with a fifth of exact exchange, with spin. DFT starts from a learned potential's guess (PET-MAD or PET-OMat) where that lies near the starting structure, and from the starting structure too where the guess goes far. A few collinear magnetic orders are tried wherever a moment survives, and the relaxation keeps the starting symmetry unless such an order lowers it. All this is at 0 K, for perfectly ordered crystals, without zero-point energy, spin–orbit coupling, a Hubbard U or long-range dispersion forces. Here r²SCAN relaxes each crystal first and searches its magnetic orders. B3LYP then relaxes it again on a coarser k-mesh, and its energy is corrected to the usual mesh by the change that r²SCAN shows between the two. In HSE06, where we tested it, that leaves an error of about 2 meV per atom in an insulator, and up to 20 in a metal. Where both functionals give a crystal no moments and a gap of over 0.15 eV, and r²SCAN shows that the coarser mesh displaces its structure, that is corrected in the same way.", "caveats": ["Another known form has the same space group, so a measurement may be of that."]}, "caution": "Some of these results are doubtful; see the notes after them.", "values": {"volume_Å3_per_atom": 65.38, "density_g_per_cm3": 1.44, "formation_energy_eV_per_atom": -0.153, "band_gap_eV": 4.0, "least_direct_gap_eV": 4.0, "magnetic_order": "none"}, "structure": {"cell": {"a": 10.969, "b": 10.357, "c": 16.114}, "sites": [["As", "4c", -0.1723, 0.25, 0.119], ["As", "4c", 0.0191, 0.25, 0.452], ["As", "8d", 0.3055, 0.6285, 0.7815], ["S", "4c", 0.2147, 0.25, 0.4962], ["S", "8d", 0.0316, 0.0851, 0.3601]], "relaxed_in": "B3LYP", "starting_structure": "a measured one from the Crystallography Open Database", "before_relaxation": {"space_group": "Pnma", "cell": {"a": 9.12, "b": 7.99, "c": 10.1}, "sites": [["As", "4c", 0.0188, 0.25, 0.0697], ["As", "4c", 0.1575, 0.25, 0.5587], ["As", "8d", 0.1466, 0.5966, 0.7838], ["S", "4c", 0.3921, 0.25, 0.617], ["S", "8d", 0.1674, 0.0402, 0.4149]]}}, "measured": ["The calculation began from the structure of COD 9012835 (Journal of the Chemical Society A: Inorganic, Physical, Theoretical, page 1800, 1970)."], "notes_on_the_results": {"notes": ["Relaxed As₄S₃: space group Pnma, 28 atoms in the primitive cell, 65.38 Å³ per atom, 1.44 g/cm³", "Neighbours: As1 has 1 S at 2.23 Å and 2 As at 2.51 Å. As2 has 3 S at 2.26 Å [AsS₃ trigonal pyramid]. As3 has 1 S at 2.24 Å and 2 As at 2.51 and 2.52 Å. S1 has 2 As at 2.23 and 2.26 Å (105° apart). S2 has 2 As at 2.24 and 2.26 Å (106° apart).", "The strongest bonds, judged by their lengths, form separate As₄S₃ groups, and the shortest contact between those is As–S at 4.37 Å.", "DFT ends in this structure both from the starting structure and from a learned potential's guess. Those two relaxations were in r²SCAN, from whose result B3LYP went on.", "Formation energy: −0.153 eV per atom, from grey As (space group R-3m) and orthorhombic S₈ (space group Fddd).", "Magnetism: no moments.", "r²SCAN had relaxed the crystal to 29.19 Å³ per atom.", "Band gap (B3LYP): 4.00 eV, direct, at Γ. On this structure r²SCAN's gap is 3.01 eV, and direct."], "on_the_method": {"caveats": ["Its layers, chains or molecules are all but unbound in this functional, so its volume probably depends on where the relaxation stopped."]}}, "run_times": {"this_calculation": ["r²SCAN single point, 3 runs (28 atoms): from 11 s (3×3×3 k-mesh, spin-polarised) to 21 s (24 k-points) on 16 vCPUs, summing to 44 s.", "r²SCAN single point (28 atoms, 4 k-points): 34 s on 4 vCPUs (Intel Xeon).", "r²SCAN relaxation, 3 runs (28 atoms): from 13 s (12 k-points, 8 steps) to 17 s (54 k-points, 2 steps) on 16 vCPUs, summing to 47 s.", "B3LYP relaxation, 2 runs (28 atoms): 67 s (4 k-points, 2 steps) and 6.2 min (8 k-points, 20 steps) on 32 vCPUs.", "r²SCAN single point with band energies, 2 runs (28 atoms, 8 k-points): 25 s (bands at 33 k-points) and 38 s (bands at 8 k-points) on 16 vCPUs.", "B3LYP single point with band energies (28 atoms, 4 k-points, bands at 1 k-point): 35 s on 32 vCPUs (AMD EPYC).", "Together these used 5.0 vCPU-hours."]}}